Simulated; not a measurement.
{"formula": "Li4Pa3ZrSe8", "space_group": "R-3m", "property": "magnetic ground state among collinear orders", "method": {"name": "r²SCAN", "program": "dft", "known_error": "On compounds of Ce, Yb and the actinides in our tests, it told rightly whether a magnet has a net moment or is an antiferromagnet in 29 of 41, and gave moments to 30 of 43 that have no magnetic order. Its competing phases and elements may have used any of our builds. Put on one zero, their energies agreed within 0.13 meV per atom in nine of ten, but about one magnetic run in fifty ended in another state."}, "notes": ["The moments are spins alone, and a site's is that within a sphere whose radius is about 0.4 of its atom's shortest bond.", "The values with spin–orbit coupling rest on a further run, with no atom moved and the spins started along c. All the others leave it out.", "Few compounds of Pa have been made, so a missing competing phase is likelier than usual.", "A partly filled 5f shell has several states in r²SCAN, and a calculation can end in one that is up to 0.1 eV per atom above the lowest, with another gap and another ranking of the magnetic orders. In our tests, r²SCAN's volumes for metals with moments on uranium, plutonium or americium ran from 6% too small to 15% too large.", "DFT can miss strong correlation in the 5f bands of protactinium, so the real states at the Fermi level may be quite different.", "r²SCAN can give a metal moments that are too large, or that the real one lacks, and can choose the wrong order."], "caution": "Some of these results are doubtful; see the notes after them.", "structure": {"cell": {"a": 7.92, "c": 20.131}, "sites": [["Li", "3a", 0, 0, 0], ["Li", "9e", 0.5, 0, 0], ["Pa", "9d", 0.5, 0, 0.5], ["Zr", "3b", 0, 0, 0.5], ["Se", "6c", 0, 0, 0.256], ["Se", "18h", 0.1609, 0.8391, 0.5856]], "relaxed_in": "r²SCAN", "starting_structure": "a calculated one from the Alexandria database"}, "values": {"magnetic_order": "antiferromagnetic", "kind_of_order_is_decided_in_this_method": true, "net_moment_μB_per_formula_unit": 0.0, "site_moments_μB": {"Pa": [1.29, -1.29], "Zr": [0.69, -0.69]}, "with_spin_orbit": {"sizes_of_spin_moments_μB": {"Pa": 1.2, "Zr": 0.69}}, "without_it_on_the_same_k_points": {"sizes_of_spin_moments_μB": {"Pa": 1.29, "Zr": 0.69}}, "list_of_orders": [{"order": "the ground state's order (spins opposed in none of the Pa–Pa pairs at 3.95 Å, none of the Pa–Zr pairs at 3.95 Å, none of the Pa–Pa pairs at 6.85 Å and all at 7.11 Å)", "energy_meV_per_magnetic_atom": -9.7}, {"order": "parallel spins", "energy_meV_per_magnetic_atom": 0}, {"order": "parallel spins on Pa with Zr opposed (0.3 μB on Zr)", "energy_meV_per_magnetic_atom": 60}]}, "ground_state": {"method": "r²SCAN", "program": "dft", "energy_above_hull_meV_per_atom": 39}, "notes_on_the_results": {"notes": ["By their coarse meshes of k-points, the list's energies can be several meV off.", "The moments on protactinium are the spins alone, without the orbital moment, which opposes the spin and is usually as large or larger. The real moments on protactinium, and their order, may be quite different, and in many such metals they vanish.", "Spins are parallel out to 6.86 Å, and opposed in all of the Pa–Pa pairs at 7.09 Å and in all of the Pa–Zr pairs at 7.09 Å. The spins form alternating (001) layers, 6.7 Å apart.", "This is the lowest state found from eight collinear starts. The list's distances and energies, per Pa or Zr atom, are from rougher runs with fewer k-points, on the structure relaxed from parallel spins. With the two compared states relaxed and with the full k-points, this state lies 9.3 meV per Pa or Zr atom below parallel spins. The list leaves out further states, from +60 up.", "Spin–orbit coupling takes the ground state's density of states at the Fermi level from 0.39 to 0.50 per eV per atom."]}}